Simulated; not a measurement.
{"formula": "BaTa2O3(AsO4)2", "space_group": "R-3m", "property": "phonon spectrum", "method": {"name": "harmonic phonons by finite displacements in r²SCAN", "program": "Our DFT code for the forces and phonopy 4.13 for the interpolation, with our own scripts for the force constants and sums", "known_error": "In our tests of r²SCAN, 11 of 136 crystals with a measured structure had an imaginary mode, and in 7 crystals whose lowest mode was at 20i to 73i cm⁻¹, VASP's lay within 9 cm⁻¹ of it."}, "notes": ["The force constants are from frozen waves at 4 distinct wavevectors, on a superlattice that is at least 10 Å across.", "The LO–TO splitting is from Born charges and ε∞ found by perturbation theory in our DFT code with r²SCAN.", "The optical frequencies at Γ are without the shift of the longitudinal modes.", "The zone's boundary is listed only where a wave doubles the cell.", "The dispersion's lines are in the reciprocal axes of the conventional cell, and run from Γ up to the wave that doubles the primitive cell. A point with * is interpolated, which is least sure for the lowest branches, and can make a real mode imaginary. At ζ = 0 the longitudinal modes have their shift for that direction.", "A negative frequency is an imaginary one.", "Wavevectors q are in the reciprocal axes of the conventional cell.", "The values leave out spin–orbit coupling.", "The remaining notes are on the crystal's structure and ground state.", "In a wide-gap oxide of Ti, V, Nb, Ta, Mo or W, the gap in r²SCAN is typically 0 to 15% below the measured edge of absorption, by our tests."], "caution": "Some of these results are doubtful; see the notes after them.", "values": {"has_imaginary_modes": true, "most_imaginary_frequency_cm-1": -81, "most_imaginary_at": "q = (0, 0, 3/2)", "highest_frequency_cm-1": 1077, "optical_frequencies_at_gamma_cm-1": [-81, -60, -60, 68, 68, 99, 120, 120, 122, 136, 136, 154, 164, 194, 194, 197, 197, 221, 252, 252, 263, 263, 283, 320, 324, 324, 376, 376, 391, 391, 400, 400, 416, 437, 647, 647, 792, 792, 792, 792, 858, 901, 913, 981, 1067], "highest_longitudinal_frequency_at_gamma_cm-1": 1076, "frequencies_at_zone_boundary_cm-1": {"q = (0, 0, 3/2)": [-81, 30, 30, 37, 37, 47, 47, 53, 99, 117, 120, 120, 128, 128, 154, 170, 170, 177, 215, 215, 239, 251, 251, 265, 265, 283, 322, 322, 378, 378, 390, 390, 397, 400, 400, 435, 436, 647, 647, 792, 792, 793, 793, 901, 911, 972, 984, 1077], "q = (1/2, 0, 1/2)": [-55, 52, 54, 64, 64, 94, 112, 113, 113, 130, 144, 159, 167, 177, 183, 188, 204, 206, 209, 233, 234, 250, 261, 265, 269, 293, 303, 311, 335, 358, 371, 372, 397, 403, 410, 421, 440, 654, 748, 789, 794, 801, 883, 888, 909, 910, 1025, 1046], "q = (0, 1/2, 1)": [-52, 29, 53, 54, 85, 97, 110, 114, 130, 133, 142, 158, 166, 166, 181, 184, 192, 205, 211, 235, 237, 250, 263, 270, 274, 291, 303, 311, 334, 349, 372, 377, 395, 406, 410, 415, 444, 654, 747, 789, 794, 801, 880, 890, 909, 912, 1021, 1049]}, "dispersion_cm-1": {"(ζ, 0, 0)": {"ζ = 0": [-81, -60, -52, 0, 0, 0, 68, 68, 99, 120, 120, 122, 136, 154, 164, 169, 194, 194, 197, 221, 243, 252, 252, 263, 283, 307, 320, 324, 324, 376, 379, 391, 400, 400, 407, 416, 437, 647, 740, 792, 792, 793, 858, 901, 913, 946, 981, 1067], "ζ = 3/4*": [-65, 41, 47, 50, 58, 77, 87, 108, 112, 123, 134, 137, 155, 160, 162, 174, 190, 193, 202, 224, 236, 252, 260, 271, 276, 292, 301, 309, 350, 362, 369, 393, 398, 404, 409, 417, 441, 651, 737, 792, 797, 798, 844, 899, 908, 932, 1007, 1060], "ζ = 1*": [-81, -27, -27, 31, 31, 44, 57, 57, 99, 120, 120, 124, 130, 130, 154, 174, 174, 175, 213, 213, 239, 251, 251, 265, 265, 283, 323, 323, 377, 377, 391, 391, 397, 400, 400, 435, 437, 647, 647, 792, 792, 793, 793, 901, 910, 973, 983, 1077], "ζ = 3/2": [-52, 29, 53, 54, 85, 97, 110, 114, 130, 133, 142, 158, 166, 166, 181, 184, 192, 205, 211, 235, 237, 250, 263, 270, 274, 291, 303, 311, 334, 349, 372, 377, 395, 406, 410, 415, 444, 654, 747, 789, 794, 801, 880, 890, 909, 912, 1021, 1049]}, "(ζ, ζ, 0)": {"ζ = 0": [-81, -60, -52, 0, 0, 0, 68, 68, 99, 120, 120, 122, 136, 154, 164, 169, 194, 194, 197, 221, 243, 252, 252, 263, 283, 307, 320, 324, 324, 376, 379, 391, 400, 400, 407, 416, 437, 647, 740, 792, 792, 793, 858, 901, 913, 946, 981, 1067], "ζ = 1/3*": [45, 50, 58, 85, 102, 109, 110, 127, 127, 139, 145, 160, 172, 173, 183, 190, 192, 194, 213, 224, 253, 258, 266, 268, 268, 272, 310, 320, 321, 354, 355, 366, 394, 410, 423, 425, 433, 653, 764, 764, 801, 801, 885, 886, 910, 912, 1032, 1036], "ζ = 1/2": [-52, 29, 53, 54, 85, 97, 110, 114, 130, 133, 142, 158, 166, 166, 181, 184, 192, 205, 211, 235, 237, 250, 263, 270, 274, 291, 303, 311, 334, 349, 372, 377, 395, 406, 410, 415, 444, 654, 747, 789, 794, 801, 880, 890, 909, 912, 1021, 1049]}, "(0, 0, ζ)": {"ζ = 0": [-81, -60, -60, 0, 0, 0, 68, 68, 99, 120, 120, 136, 136, 145, 154, 164, 194, 194, 197, 197, 239, 252, 252, 263, 263, 283, 324, 324, 376, 376, 391, 391, 397, 400, 400, 435, 437, 647, 647, 792, 792, 793, 793, 901, 910, 976, 981, 1076], "ζ = 3/4*": [-81, -43, -43, 25, 25, 35, 62, 62, 99, 120, 120, 130, 132, 132, 154, 172, 178, 178, 210, 210, 239, 252, 252, 264, 264, 283, 323, 323, 377, 377, 391, 391, 397, 400, 400, 435, 437, 647, 647, 792, 792, 793, 793, 901, 910, 974, 983, 1076], "ζ = 11/8*": [-81, 27, 27, 37, 37, 48, 48, 53, 99, 117, 120, 120, 128, 128, 154, 171, 171, 177, 215, 215, 239, 251, 251, 265, 265, 283, 322, 322, 378, 378, 390, 390, 397, 400, 400, 435, 436, 647, 647, 792, 792, 793, 793, 901, 911, 972, 984, 1077], "ζ = 3/2": [-81, 30, 30, 37, 37, 47, 47, 53, 99, 117, 120, 120, 128, 128, 154, 170, 170, 177, 215, 215, 239, 251, 251, 265, 265, 283, 322, 322, 378, 378, 390, 390, 397, 400, 400, 435, 436, 647, 647, 792, 792, 793, 793, 901, 911, 972, 984, 1077]}}, "density_of_states": {"bin_width_cm-1": 100, "percent_of_modes": [12, 23, 18, 14, 9, 0, 2, 7, 5, 5, 4], "percent_imaginary": 1.8}, "mean_frequency_cm-1": null, "zero_point_energy_meV_per_atom": null, "vibrational_entropy_J_per_K_mol_atoms": null, "isochoric_heat_capacity_J_per_K_mol_atoms": null}, "structure": {"cell": {"a": 5.456, "c": 28.942}, "sites": [["Ba", "3a", 0, 0, 0], ["Ta", "6c", 0, 0, 0.1305], ["As", "6c", 0, 0, 0.398], ["O", "6c", 0, 0, 0.341], ["O", "9d", 0.5, 0, 0.5], ["O", "18h", 0.1648, 0.8352, 0.0845]], "relaxed_in": "r²SCAN", "starting_structure": "a calculated one, made by putting other elements into a structure from the Materials Project or the Crystallography Open Database and relaxing it with the learned potential PET-OMat"}, "ground_state": {"method": "r²SCAN", "program": "our DFT code", "energy_above_hull_meV_per_atom": 13, "magnetic_order": "none"}, "notes_on_the_results": {"notes": ["There are imaginary modes at 4 of the 4 wavevectors that were calculated. The lowest calculated mode is 81i cm⁻¹ at q = (0, 0, 3/2). It has 100% of its kinetic energy on O, and moves the atoms mostly perpendicular to c. O moves furthest. So the crystal would distort at 0 K, unless zero-point motion prevents it. Heat can make such a structure stable, which harmonic phonons can't show.", "The sums over the modes don't count as values, since they need every mode to be real. With every imaginary mode, which is 1.8% of all, taken as a real one of the same size, the sums over the zone give a mean frequency of 370 cm⁻¹, a zero-point energy of 68.7 meV per atom, and at 298 K an entropy of 23.1 and a heat capacity of 18.8 J/(K·mol of atoms). The lowest gap in the spectrum runs from 446 to 647 cm⁻¹.", "The remaining notes are on the crystal's structure and ground state.", "The crystal lies 13 meV per atom above another structure of this formula, one from our own calculations in space group R-3c."]}, "run_times": {"this_property": ["Our DFT code, r²SCAN single point (16 atoms, 128 k-points): 12 s on 4 vCPUs (AMD EPYC).", "Our DFT code, r²SCAN single point, 54 runs: from 10 s (16 atoms, 128 k-points) to 35 s (32 atoms, 64 k-points) on 16 vCPUs (AMD EPYC), summing to 20 min.", "Our DFT code, r²SCAN DFPT permittivity and Born charges with their ground state (16 atoms, 49 k-points, further k-points of its own for the field's response): 10 s on 16 vCPUs (AMD EPYC).", "phonopy, phonon spectrum and thermal properties from given force constants (16 atoms): 4 s on 4 vCPUs (AMD EPYC).", "phonopy, phonon density of states from given force constants (16 atoms): 3 s on 4 vCPUs (AMD EPYC).", "phonopy, phonon dispersion from given force constants (16 atoms): 2 s on 4 vCPUs (AMD EPYC).", "Together these used 5.4 vCPU-hours."]}}